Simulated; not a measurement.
{"formula": "Gd2Ge2O7", "space_group": "P-1", "property": "refractive index and optical absorption", "method": {"name": "r²SCAN by independent particles, moved to HSE06's gap, without excitons, local fields, phonons or spin–orbit coupling", "program": "dft", "known_error": "We have no test on magnets, and in our tests on 54 other crystals with direct gaps over 1.2 eV, it missed the refractive index measured below the gap by 3% on average."}, "notes": ["In a magnet one shift for all transitions is crude, and those within an ion's own shell, which colour many such crystals, are missing. r²SCAN misplaces the f levels of Gd, so the transitions from or to them are unreliable.", "The remaining notes are on the crystal's structure and ground state.", "The gap in r²SCAN is typically 20 to 30% too narrow, by our tests.", "r²SCAN can choose the wrong magnetic order, or give one to a crystal that really has none."], "caution": "The crystal's structure or ground state is in some doubt; see the notes after the results.", "values": {"refractive_index_at_long_wavelengths": 1.87, "electronic_permittivity": 3.49, "refractive_index_at_589_nm": 1.9, "refractive_index_at_589_nm_by_polarisation": {"at 40° from c": 1.88, "at 24° from b": 1.9, "at 34° from a": 1.91}, "birefringence_at_long_wavelengths": 0.024, "birefringence_at_589_nm": 0.025, "abbe_number": 49, "onset_of_direct_absorption_at_1_per_μm_eV": 5.61, "onset_above_band_gap_eV": 0.33, "onset_of_direct_absorption_at_10_per_μm_eV": 6.28, "direct_absorption_at_589_nm_per_μm": 0, "efficiency_of_an_ideal_solar_cell_0.5_μm_thick_by_direct_absorption_percent": 0.0}, "measured": ["Measured on Gd2Ge2O7 (phase not stated): refractive index 1.922."], "structure": {"cell": {"a": 6.842, "b": 6.842, "c": 12.448, "alpha": 96.01, "beta": 90.9, "gamma": 91.59}, "sites": [["Gd", "2i", 0.0438, 0.3341, 0.1146], ["Gd", "2i", 0.1157, 0.1093, 0.3614], ["Gd", "2i", 0.3141, 0.8349, 0.1131], ["Gd", "2i", 0.3872, 0.1801, 0.633], ["Ge", "2i", 0.1298, 0.6353, 0.3791], ["Ge", "2i", 0.1638, 0.1403, 0.8844], ["Ge", "2i", 0.3804, 0.7042, 0.5962], ["Ge", "2i", 0.4904, 0.6559, 0.827], ["O", "2i", 0.0001, 0.6664, 0.0808], ["O", "2i", 0.0057, 0.0242, 0.1865], ["O", "2i", 0.0534, 0.2094, 0.5687], ["O", "2i", 0.0563, 0.4176, 0.3045], ["O", "2i", 0.2202, 0.8898, 0.63], ["O", "2i", 0.2353, 0.0902, 0.0129], ["O", "2i", 0.277, 0.8011, 0.3131], ["O", "2i", 0.2961, 0.71, 0.9114], ["O", "2i", 0.2875, 0.5556, 0.4808], ["O", "2i", 0.3411, 0.4976, 0.1231], ["O", "2i", 0.3671, 0.2029, 0.8139], ["O", "2i", 0.4046, 0.5344, 0.6928], ["O", "2i", 0.3832, 0.1445, 0.2208], ["O", "2i", 0.4211, 0.1588, 0.4475]], "relaxed_in": "r²SCAN", "starting_structure": "a calculated one from the Open Quantum Materials Database"}, "ground_state": {"method": "r²SCAN", "program": "dft", "energy_above_hull_meV_per_atom": 11, "magnetic_order": "ferrimagnetic", "kind_of_order_is_decided_in_this_method": false}, "notes_on_the_results": {"notes": ["Every transition is moved up by 1.18 eV, which makes the least direct gap 5.44 eV, as in HSE06. The band gap in HSE06 is 5.27 eV, and without a phonon or the flip of a spin nothing is absorbed between the two.", "The transition across r²SCAN's least direct gap, at Γ, is forbidden or nearly so: its Kane energy 2|p|²/m is under 0.01 eV. The first transition at that point whose mean Kane energy is 1 eV or more lies 0.10 eV higher.", "Some polarisation reaches 1 per μm at 5.55 eV, and at 5.75 eV all of them do, a spread of 0.20 eV. The first polarisation lies at 44° from c and the last at 38° from c, 78° apart.", "The onsets share the error of HSE06's gap. In our tests on crystals other than halides to which it gave 4 to 6 eV, HSE06 missed 14 measured band gaps by 0.4 eV on average, nearly always too narrow, and 28 edges of absorption by as much, either way.", "The remaining notes are on the crystal's structure and ground state.", "The crystal lies 11 meV per atom above another structure of this formula, one from OQMD in space group P4_12_12.", "The magnetic order is undecided, since the lowest states are too close to rank with confidence. Its opposed Gd moments are equal, as in an antiferromagnet, and it counts as ferrimagnetic only because no symmetry relates their sites."]}, "run_times": {"this_property": ["HSE06 single point with band energies (44 atoms, 12 k-points, bands at 6 k-points, spin-polarised): 2.6 min on 32 vCPUs (Intel Xeon).", "r²SCAN single point with independent-particle optics (44 atoms, 72 k-points, 434 bands, k·p interpolation between the k-points, spin-polarised): 8.0 min on 16 vCPUs (Intel Xeon).", "r²SCAN single point with independent-particle optics (44 atoms, 72 k-points, 1 k-point for the optics, 170 empty bands, spin-polarised): 6.9 min on 16 vCPUs (Intel Xeon).", "Together these used 5.4 vCPU-hours."]}}